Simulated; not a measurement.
{"material": "amorphous SiO₂/largely crystalline HfO₂ with an oxide layer of Th, at 10.9×10¹⁴ cations/cm²", "family": "thinner and thicker dipole layers between amorphous silica and largely crystalline hafnia", "design": {"dopant": "Th", "codopant": null, "share": 50, "cations": 12}, "added_cations_1e14_per_cm2": {"Th": 10.88}, "method": "Learned potentials made this structure. NEP89 quenched the two films, and PET-MAD relaxed them, and then, with every mass set to 25 u, melted the middle of the stack at 5000 K, held it at 3200 K for 4.5 ps, cooled it to 1400 K in 9 ps and then to 100 K, and relaxed it. r²SCAN at 500 eV (PAW, Γ point, dipole correction) then relaxed it for up to 12 steps, towards 0.12 eV/Å. Atoms tagged 0 stayed where the potentials put them, and those tagged 2 moved as one body. The undoped stacks' and crystalline oxides' values were calculated beforehand in the DFT code, with the same PAW files. A threshold shift is the vacuum step of a blank, which is the same stack with a layer of HfO₂, less this stack's. The blank's layer has as many cations as this one. What HSE06 adds to the blank is taken from a blank with eight. No cell was tested for whether bonds still join the silica to the hafnia.", "check_against_measurements": "At this dose the method failed its check. With La, Al and Y, mean shifts from the blank were 0.37 V off, where predicting no shift gives 0.29, though the three came out in the measured order. From the stack with no layer, which wasn't the check's zero, they were 0.20 V off. The measured values were interpolated or scaled from other doses, and the other elements and quantities are unchecked at this one. No measured shift was compared for Th.", "limits": "There is no silicon channel, gate metal or fixed charge, and the layer was put at the interface by hand. The potentials have no explicit long-range electrostatics. PET-MAD's energies favour large dipoles more than r²SCAN's do, so it probably exaggerates differences between layers. The slab's free faces can set its gap. The melt's height is fixed by an assumed volume for each oxide, which the added thickness mostly repeats.", "note": "This is one small glass. Its step scatters from glass to glass by 0.6 to 1.2 V, depending on the layer, so only the mean of many is a prediction. A state's shares are as the DFT code divides it among the atoms, and another division would give other shares.", "zero_of_the_shifts": "The blank only adds HfO₂ to HfO₂, which should shift nothing, yet its vacuum step lies 0.41 ± 0.05 V from that of the stack with no layer, for an unknown cause. So the zero of these shifts is unsure by about that much, and those from the blank were mostly more negative than the measured ones.", "threshold_shift_of_all_cells_V": {"mean": -0.515, "standard_error": 0.069, "cells": 127, "mean_from_the_stack_with_no_layer": -0.105}, "r2SCAN": {"vacuum_step_hafnia_less_silica_eV": -2.241, "slab_gap_eV": 3.455, "highest_filled_state_shares": {"O": 0.9, "Si": 0.01, "Hf": 0.0, "Th": 0.08}, "lowest_empty_state_shares": {"O": 0.41, "Si": 0.0, "Hf": 0.59, "Th": 0.0}, "threshold_shift_V": 0.216, "largest_force_left_eV_per_angstrom": 0.111, "dopants": {"Th": {"effective_coordination_number": 6.03, "oxygen_bond_angstrom": 2.366, "share_of_its_oxygens_on_Si": 0.36, "share_of_its_oxygens_on_Hf": 0.49}}, "Si_O_Si_bridges": 40, "oxygens_on_one_Si": 17, "O_O_bonds": 0}, "structure_from_the_learned_potentials": {"cell_angstrom": [10.5, 10.5, 31.0], "elements": "O Si Si Si O O O Si O O O O O O O Si O O Si Si O O Si O O Si O O Si O Si O Si O Si O O O Si O O O O O Si Si O O O Si O O O O Si O O Si O O O O O Si O Si O Si Si Si O O O O O Hf O Hf O O Hf Hf Hf Hf Hf O O O Hf O O O O Hf O Hf O O O O O O O O O O O O O Hf O Hf Hf O Hf Hf O O O O Hf Hf O O O Hf O O Hf O Hf Hf Hf O O O Hf O O O O Hf O O O Th O Th Th O O O Th O O O O O O O O Th Th Th O O Th O O Th O Th Th Th O O O O O O", "tags": "111010100110101011000100100011101000011111101111011010101000010100111010111121111111212121222221221212221222122122211111211122211122221122122121111111111111111111111111111111111111", "positions_angstrom": [[7.922, 1.56, 18.542], [6.174, 9.467, 10.243], [2.367, 6.352, 10.222], [6.634, 8.382, 7.289], [6.718, 0.271, 13.884], [3.826, 2.789, 8.604], [0.391, 8.996, 10.137], [9.465, 2.589, 8.057], [0.504, 2.255, 7.593], [8.916, 8.818, 14.088], [2.211, 7.399, 8.971], [0.215, 10.23, 7.551], [4.192, 8.698, 13.271], [9.564, 5.928, 5.87], [6.26, 0.532, 10.621], [0.152, 10.073, 5.915], [9.45, 2.441, 9.641], [7.072, 6.166, 10.647], [8.408, 1.641, 5.62], [4.251, 2.934, 7.064], [5.741, 6.997, 7.291], [1.429, 3.884, 12.391], [5.97, 5.375, 7.212], [7.142, 5.053, 6.148], [5.573, 5.448, 15.63], [5.689, 0.572, 5.882], [8.088, 7.968, 6.746], [10.138, 7.206, 8.18], [2.21, 2.47, 12.291], [3.375, 5.194, 13.984], [6.554, 4.699, 10.24], [8.391, 1.663, 7.255], [3.742, 3.578, 9.996], [6.766, 9.087, 8.731], [2.854, 0.858, 5.928], [1.548, 0.157, 5.256], [4.211, 0.313, 5.212], [1.251, 0.763, 9.768], [0.606, 7.62, 9.387], [3.434, 6.595, 17.785], [2.811, 4.872, 9.829], [0.816, 7.838, 13.36], [3.257, 2.474, 11.058], [4.683, 4.481, 6.765], [3.356, 2.078, 15.161], [3.617, 8.622, 11.742], [7.005, 8.662, 11.409], [7.466, 3.617, 10.985], [3.076, 2.492, 6.003], [9.918, 8.476, 12.837], [5.766, 3.791, 13.556], [6.43, 4.784, 8.648], [0.731, 6.329, 10.494], [9.149, 4.119, 7.66], [7.56, 7.18, 11.796], [2.651, 0.53, 7.538], [4.638, 8.967, 10.519], [9.586, 7.378, 6.647], [9.504, 0.503, 5.222], [8.792, 3.213, 5.221], [6.974, 1.133, 5.032], [5.636, 6.889, 18.987], [6.045, 9.573, 6.376], [4.741, 4.575, 14.55], [5.433, 1.809, 6.919], [8.686, 4.574, 6.167], [2.377, 9.693, 11.719], [0.958, 10.313, 11.105], [1.959, 6.54, 17.114], [1.196, 0.878, 8.172], [6.989, 6.728, 13.227], [10.424, 8.464, 5.749], [8.57, 10.371, 22.049], [2.759, 6.817, 21.648], [1.772, 4.923, 16.799], [0.65, 3.226, 16.827], [10.17, 1.28, 24.153], [3.145, 4.932, 21.91], [5.178, 8.038, 22.306], [5.377, 10.282, 18.691], [8.234, 3.521, 18.874], [9.567, 4.58, 21.926], [1.33, 2.747, 20.386], [6.4, 10.005, 22.065], [6.67, 5.059, 25.542], [1.118, 4.526, 21.857], [4.921, 9.011, 25.906], [2.765, 9.488, 17.264], [4.921, 7.643, 24.436], [6.685, 1.202, 20.912], [3.166, 3.809, 23.956], [6.67, 6.527, 24.147], [10.173, 3.808, 23.959], [10.169, 5.058, 25.545], [3.168, 1.28, 24.151], [0.022, 0.211, 22.263], [4.917, 3.762, 25.906], [1.422, 9.008, 25.908], [3.174, 8.787, 19.662], [10.169, 6.528, 24.152], [4.54, 10.386, 21.476], [1.422, 3.761, 25.918], [1.419, 0.951, 25.968], [8.42, 0.954, 25.967], [7.694, 7.081, 16.016], [8.416, 6.206, 25.965], [6.677, 3.807, 23.959], [4.921, 0.952, 25.96], [2.992, 3.945, 20.148], [4.92, 2.393, 24.435], [6.677, 9.056, 23.953], [4.732, 1.396, 19.876], [1.419, 7.643, 24.433], [1.419, 6.204, 25.966], [8.42, 7.645, 24.434], [4.515, 8.411, 18.163], [0.837, 7.381, 17.913], [5.241, 5.124, 21.827], [2.696, 1.152, 19.959], [9.416, 4.145, 17.411], [10.17, 10.305, 25.539], [3.266, 8.758, 21.631], [1.178, 1.911, 22.297], [10.071, 6.083, 15.524], [3.172, 6.528, 24.151], [6.672, 10.308, 25.538], [10.172, 9.057, 23.952], [8.42, 2.918, 22.382], [6.44, 3.334, 21.73], [9.495, 9.433, 18.632], [1.419, 2.396, 24.442], [8.422, 2.397, 24.44], [3.169, 10.304, 25.538], [8.425, 3.762, 25.917], [4.808, 2.469, 22.359], [8.61, 6.41, 22.232], [3.169, 5.057, 25.543], [6.674, 1.279, 24.148], [7.136, 8.994, 20.526], [4.922, 6.205, 25.968], [8.423, 9.011, 25.909], [8.401, 0.095, 19.859], [3.169, 9.056, 23.951], [2.09, 7.251, 15.63], [1.332, 9.4, 21.582], [1.348, 10.073, 18.898], [4.641, 2.193, 17.93], [6.498, 8.474, 14.555], [4.79, 4.54, 17.927], [8.5, 1.927, 12.716], [10.233, 9.96, 12.242], [7.476, 2.328, 15.611], [8.12, 4.795, 15.394], [0.423, 9.889, 15.654], [10.273, 0.796, 20.358], [7.858, 9.951, 16.204], [3.184, 2.142, 13.536], [4.234, 3.364, 15.642], [10.075, 2.836, 15.189], [5.055, 8.828, 16.238], [1.975, 1.949, 15.898], [6.117, 0.905, 16.691], [1.141, 5.684, 13.976], [9.719, 3.409, 11.586], [1.006, 1.414, 12.069], [5.094, 4.13, 10.694], [6.282, 1.934, 12.353], [5.749, 3.284, 19.811], [6.93, 4.427, 17.637], [2.585, 9.386, 15.072], [0.866, 2.073, 18.412], [6.685, 6.717, 20.985], [9.563, 8.181, 16.52], [9.047, 0.835, 14.636], [7.762, 4.674, 20.551], [9.982, 3.656, 20.118], [3.146, 7.052, 11.457], [9.422, 4.787, 13.295], [4.186, 0.702, 15.322], [9.167, 7.4, 11.868]]}, "structure_after_r2SCAN": {"cell_angstrom": [10.5, 10.5, 31.0], "elements": "O Si Si Si O O O Si O O O O O O O Si O O Si Si O O Si O O Si O O Si O Si O Si O Si O O O Si O O O O O Si Si O O O Si O O O O Si O O Si O O O O O Si O Si O Si Si Si O O O O O Hf O Hf O O Hf Hf Hf Hf Hf O O O Hf O O O O Hf O Hf O O O O O O O O O O O O O Hf O Hf Hf O Hf Hf O O O O Hf Hf O O O Hf O O Hf O Hf Hf Hf O O O Hf O O O O Hf O O O Th O Th Th O O O Th O O O O O O O O Th Th Th O O Th O O Th O Th Th Th O O O O O O", "tags": "111010100110101011000100100011101000011111101111011010101000010100111010111121111111212121222221221212221222122122211111211122211122221122122121111111111111111111111111111111111111", "positions_angstrom": [[7.985, 1.527, 18.474], [6.155, 9.438, 10.234], [2.345, 6.355, 10.19], [6.634, 8.382, 7.289], [6.634, 0.235, 13.869], [3.826, 2.789, 8.604], [0.374, 9.017, 10.123], [9.465, 2.589, 8.057], [0.504, 2.255, 7.593], [8.855, 8.827, 14.041], [2.197, 7.429, 8.966], [0.215, 10.23, 7.551], [4.176, 8.674, 13.223], [9.564, 5.928, 5.87], [6.229, 0.488, 10.647], [0.152, 10.073, 5.915], [9.433, 2.399, 9.629], [7.155, 6.109, 10.617], [8.408, 1.641, 5.62], [4.251, 2.934, 7.064], [5.741, 6.997, 7.291], [1.393, 3.85, 12.332], [5.97, 5.375, 7.212], [7.142, 5.053, 6.148], [5.391, 5.484, 15.616], [5.689, 0.572, 5.882], [8.088, 7.968, 6.746], [10.138, 7.206, 8.18], [2.216, 2.466, 12.236], [3.322, 5.119, 13.848], [6.534, 4.675, 10.236], [8.391, 1.663, 7.255], [3.722, 3.616, 9.964], [6.766, 9.087, 8.731], [2.854, 0.858, 5.928], [1.548, 0.157, 5.256], [4.211, 0.313, 5.212], [1.257, 0.774, 9.767], [0.594, 7.641, 9.383], [3.425, 6.607, 17.681], [2.758, 4.879, 9.755], [0.776, 7.948, 13.362], [3.236, 2.487, 10.991], [4.683, 4.481, 6.765], [3.333, 2.029, 15.054], [3.603, 8.592, 11.695], [6.944, 8.595, 11.413], [7.388, 3.535, 10.958], [3.076, 2.492, 6.003], [9.866, 8.529, 12.799], [5.816, 3.839, 13.597], [6.43, 4.784, 8.648], [0.719, 6.354, 10.498], [9.149, 4.119, 7.66], [7.573, 7.134, 11.775], [2.651, 0.53, 7.538], [4.608, 8.935, 10.466], [9.586, 7.378, 6.647], [9.504, 0.503, 5.222], [8.792, 3.213, 5.221], [6.974, 1.133, 5.032], [5.614, 6.885, 18.935], [6.045, 9.573, 6.376], [4.671, 4.566, 14.5], [5.433, 1.809, 6.919], [8.686, 4.574, 6.167], [2.357, 9.659, 11.719], [0.949, 10.32, 11.091], [1.975, 6.542, 16.958], [1.196, 0.878, 8.172], [7.008, 6.652, 13.195], [10.424, 8.464, 5.749], [8.608, 10.359, 21.947], [2.938, 6.72, 21.402], [1.786, 4.915, 16.676], [0.641, 3.255, 16.67], [10.2, 1.288, 24.027], [3.213, 4.85, 21.755], [5.206, 8.032, 22.195], [5.33, 10.296, 18.666], [8.204, 3.498, 18.754], [9.61, 4.565, 21.769], [1.343, 2.671, 20.257], [6.408, 9.994, 21.934], [6.7, 5.068, 25.416], [1.165, 4.491, 21.696], [4.952, 9.02, 25.78], [2.83, 9.424, 17.046], [4.952, 7.652, 24.31], [6.697, 1.184, 20.825], [3.196, 3.817, 23.83], [6.7, 6.535, 24.021], [10.204, 3.817, 23.833], [10.2, 5.066, 25.418], [3.198, 1.288, 24.024], [0.076, 0.153, 22.16], [4.947, 3.77, 25.78], [1.453, 9.016, 25.782], [3.069, 8.831, 19.516], [10.199, 6.536, 24.025], [4.534, 10.357, 21.363], [1.452, 3.769, 25.792], [1.449, 0.959, 25.842], [8.45, 0.962, 25.841], [7.635, 7.018, 15.914], [8.446, 6.214, 25.839], [6.707, 3.815, 23.832], [4.951, 0.96, 25.834], [3.083, 3.799, 20.028], [4.951, 2.401, 24.309], [6.708, 9.064, 23.826], [4.68, 1.423, 19.814], [1.45, 7.651, 24.307], [1.449, 6.213, 25.839], [8.451, 7.653, 24.308], [4.497, 8.409, 18.093], [0.832, 7.372, 17.73], [5.304, 5.075, 21.707], [2.655, 1.084, 19.835], [9.424, 4.082, 17.312], [10.2, 10.313, 25.413], [3.269, 8.711, 21.468], [1.218, 1.875, 22.187], [10.043, 6.052, 15.432], [3.202, 6.537, 24.025], [6.702, 10.316, 25.412], [10.202, 9.065, 23.826], [8.465, 2.907, 22.267], [6.498, 3.297, 21.59], [9.517, 9.386, 18.554], [1.449, 2.404, 24.316], [8.452, 2.405, 24.314], [3.199, 10.312, 25.411], [8.455, 3.771, 25.791], [4.826, 2.468, 22.215], [8.638, 6.409, 22.141], [3.199, 5.065, 25.416], [6.704, 1.287, 24.022], [7.168, 8.972, 20.418], [4.952, 6.213, 25.842], [8.454, 9.019, 25.783], [8.456, 0.062, 19.772], [3.199, 9.064, 23.825], [2.147, 7.216, 15.46], [1.371, 9.228, 21.788], [1.327, 10.13, 18.536], [4.6, 2.193, 17.871], [6.427, 8.443, 14.465], [4.799, 4.567, 17.83], [8.401, 1.937, 12.748], [10.174, 10.004, 12.192], [7.456, 2.28, 15.588], [8.08, 4.77, 15.262], [0.377, 9.886, 15.777], [10.379, 0.698, 20.237], [7.884, 9.975, 16.167], [3.278, 2.135, 13.416], [4.173, 3.322, 15.565], [10.042, 2.918, 15.038], [5.267, 8.892, 16.295], [1.884, 1.89, 15.658], [6.055, 0.838, 16.664], [1.081, 5.705, 13.834], [9.649, 3.347, 11.586], [1.052, 1.362, 12.088], [5.035, 4.225, 10.69], [6.184, 1.892, 12.378], [5.883, 3.266, 19.668], [6.942, 4.447, 17.502], [2.425, 9.394, 14.884], [0.904, 2.064, 18.225], [6.702, 6.7, 20.905], [9.458, 8.118, 16.475], [8.988, 0.859, 14.645], [7.835, 4.693, 20.448], [9.986, 3.56, 20.0], [3.135, 7.022, 11.437], [9.413, 4.841, 13.167], [4.134, 0.65, 15.241], [9.17, 7.432, 11.822]]}, "run_times": ["melt and quench of 2 cells with the learned potential PET-MAD, 64 runs (180 atoms): 2,198 to 5,347 s each on 4 vCPUs (AMD EPYC, Intel Xeon).", "r²SCAN relaxation, 127 runs (180 atoms): 214 to 1,680 s each on 16 vCPUs (AMD EPYC, Intel Xeon).", "HSE06 single point, 4 runs (180 atoms): 546 to 1,137 s each on 16 vCPUs (AMD EPYC, Intel Xeon)."]}